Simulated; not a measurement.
{"material": "amorphous Ga₁O₀.₉₁N₀.₃₉ on 4H-SiC", "family": "amorphous insulators on GaN and silicon carbide", "design": {"channel": "4H-SiC", "host": "Ga", "guest": null, "share": 0.4, "nitrogen": 0.3}, "what": "one periodic stack of amorphous Ga₁O₀.₉₁N₀.₃₉ and 4H-SiC(0001), with two interfaces", "formula": "Ga54C120H24N24O57Si120", "method": "Quenched from the melt with the learned potential PET-MAD, and partly relaxed in r²SCAN with the channel's inner planes held. The barriers use this stack's line-up, HSE06 edges for the channel, and dielectric-dependent PBE0 edges for the vibrating glass. The channel is two mirrored halves, whose backs are capped with hydrogen and face each other across a gap.", "check_against_measurements": {"summary": "Barriers for holes were compared with 18 photoemission values from three groups, mostly of simple oxides on GaN. A change of insulator within one group's values was 0.63 eV off, against 1.03 eV for predicting no change, but among the metal oxides alone it was hardly better than predicting no change. Barriers for electrons failed the same check (1.6 eV off, no better than no change), and oxynitrides, the interface's own dipole and the other properties are unchecked.", "properties": {"barrier for holes": {"bar": "missed, with an error in a change of 0.63 eV, where 0.5 was allowed and predicting no change gives 1.03", "least_change_taken_as_resolved": "0.65 eV"}}, "failed": {"barrier for electrons": "an error in a change of 1.63 eV, against a bar of 0.50 and 1.60 for predicting no change"}}, "known_limit": "Against 12 measured cases on GaN and SiC, ten of this method's conduction edges were within about 0.8 eV, as often high as low. MgO's was about 3 eV too low, and that of an oxide of Al and Ti 1.5 eV too high. So a change in the barrier for electrons between insulators was no better than predicting none.", "caveats": ["By our own rule, a cell is partly crystallised if its cations' strongest Bragg peak is over half a perfect crystal's. Glassy ones have 0.15 to 0.4 of it, and some lie between.", "The hybrid's gaps of these glasses can miss those of real films by about 2 eV either way. Silica's is 9.9 eV against a measured 8.9 (Afanas'ev and Stesmans, 2000), and MgO's barriers on GaN are 2.3 eV for holes and 0.1 for electrons, against a measured 1.2 and 2.8 (Supardan and colleagues, 2019)."], "quench_ps": 13.8, "partly_crystallised": false, "strongest_bragg_peak_of_the_cations": 0.212, "barriers_ev": {"electrons": -1.28, "holes": 1.474}, "r2scan_gap_at_one_k_point_ev": 1.704, "largest_force_left_ev_angstrom": 0.106, "structure_from_learned_potential": {"lattice_angstrom": [[9.228, 5.328, 0.0], [-9.228, 5.328, 0.0], [0.0, 0.0, 47.226]], "sites_fractional": [["Si", 0.0051, 0.4999, 0.5787], ["Si", 0.1674, 0.8352, 0.5833], ["Si", 0.9995, 0.9979, 0.5797], ["Si", 0.1629, 0.326, 0.5789], ["Si", 0.3333, 0.6674, 0.5823], ["Si", 0.3369, 0.1709, 0.5814], ["Si", 0.5031, 0.4999, 0.5797], ["Si", 0.6667, 0.8325, 0.5794], ["Si", 0.5031, 0.999, 0.5817], ["Si", 0.671, 0.3344, 0.5801], ["Si", 0.8339, 0.6668, 0.5781], ["Si", 0.8311, 0.1652, 0.5797], ["C", 0.1696, 0.6696, 0.5677], ["C", 0.3355, 0.0007, 0.5692], ["C", 0.1679, 0.1642, 0.5665], ["C", 0.3323, 0.4984, 0.5683], ["C", 0.4988, 0.8318, 0.5673], ["C", 0.5041, 0.3346, 0.5669], ["C", 0.6668, 0.6669, 0.566], ["C", 0.8328, 0.0, 0.5667], ["C", 0.6658, 0.1655, 0.5671], ["C", 0.837, 0.4999, 0.5663], ["C", 0.0026, 0.8332, 0.567], ["C", 0.9987, 0.3302, 0.5662], ["Si", 0.1677, 0.668, 0.5275], ["Si", 0.3335, 0.9997, 0.5281], ["Si", 0.1671, 0.1662, 0.5269], ["Si", 0.3331, 0.5001, 0.5275], ["Si", 0.499, 0.8329, 0.5273], ["Si", 0.5006, 0.3334, 0.5271], ["Si", 0.6664, 0.6667, 0.5265], ["Si", 0.8331, 0.0001, 0.5268], ["Si", 0.6659, 0.1661, 0.5271], ["Si", 0.834, 0.4998, 0.5266], ["Si", 0.0013, 0.8335, 0.5271], ["Si", 0.9995, 0.3324, 0.5265], ["C", 0.1667, 0.5, 0.5138], ["C", 0.3333, 0.8333, 0.5138], ["C", 0.1667, 1.0, 0.5138], ["C", 0.3333, 0.3333, 0.5138], ["C", 0.5, 0.6667, 0.5138], ["C", 0.5, 0.1667, 0.5138], ["C", 0.6667, 0.5, 0.5138], ["C", 0.8333, 0.8333, 0.5138], ["C", 0.6667, 1.0, 0.5138], ["C", 0.8333, 0.3333, 0.5138], ["C", 0.0, 0.6667, 0.5138], ["C", 0.0, 0.1667, 0.5138], ["Si", 0.1667, 0.5, 0.4737], ["Si", 0.3333, 0.8333, 0.4737], ["Si", 0.1667, 1.0, 0.4737], ["Si", 0.3333, 0.3333, 0.4737], ["Si", 0.5, 0.6667, 0.4737], ["Si", 0.5, 0.1667, 0.4737], ["Si", 0.6667, 0.5, 0.4737], ["Si", 0.8333, 0.8333, 0.4737], ["Si", 0.6667, 1.0, 0.4737], ["Si", 0.8333, 0.3333, 0.4737], ["Si", 0.0, 0.6667, 0.4737], ["Si", 0.0, 0.1667, 0.4737], ["C", 0.1667, 0.6667, 0.4603], ["C", 0.3333, 0.0, 0.4603], ["C", 0.1667, 0.1667, 0.4603], ["C", 0.3333, 0.5, 0.4603], ["C", 0.5, 0.8333, 0.4603], ["C", 0.5, 0.3333, 0.4603], ["C", 0.6667, 0.6667, 0.4603], ["C", 0.8333, 0.0, 0.4603], ["C", 0.6667, 0.1667, 0.4603], ["C", 0.8333, 0.5, 0.4603], ["C", 0.0, 0.8333, 0.4603], ["C", 0.0, 0.3333, 0.4603], ["Si", 0.1667, 0.6667, 0.4203], ["Si", 0.3333, 0.0, 0.4203], ["Si", 0.1667, 0.1667, 0.4203], ["Si", 0.3333, 0.5, 0.4203], ["Si", 0.5, 0.8333, 0.4203], ["Si", 0.5, 0.3333, 0.4203], ["Si", 0.6667, 0.6667, 0.4203], ["Si", 0.8333, 0.0, 0.4203], ["Si", 0.6667, 0.1667, 0.4203], ["Si", 0.8333, 0.5, 0.4203], ["Si", 0.0, 0.8333, 0.4203], ["Si", 0.0, 0.3333, 0.4203], ["C", 1.0, 0.5, 0.4071], ["C", 0.1667, 0.8333, 0.4071], ["C", 0.0, 0.0, 0.4071], ["C", 0.1667, 0.3333, 0.4071], ["C", 0.3333, 0.6667, 0.4071], ["C", 0.3333, 0.1667, 0.4071], ["C", 0.5, 0.5, 0.4071], ["C", 0.6667, 0.8333, 0.4071], ["C", 0.5, 1.0, 0.4071], ["C", 0.6667, 0.3333, 0.4071], ["C", 0.8333, 0.6667, 0.4071], ["C", 0.8333, 0.1667, 0.4071], ["Si", 1.0, 0.5, 0.367], ["Si", 0.1667, 0.8333, 0.367], ["Si", 0.0, 0.0, 0.367], ["Si", 0.1667, 0.3333, 0.367], ["Si", 0.3333, 0.6667, 0.367], ["Si", 0.3333, 0.1667, 0.367], ["Si", 0.5, 0.5, 0.367], ["Si", 0.6667, 0.8333, 0.367], ["Si", 0.5, 1.0, 0.367], ["Si", 0.6667, 0.3333, 0.367], ["Si", 0.8333, 0.6667, 0.367], ["Si", 0.8333, 0.1667, 0.367], ["C", 0.1667, 0.6667, 0.3537], ["C", 0.3333, 0.0, 0.3537], ["C", 0.1667, 0.1667, 0.3537], ["C", 0.3333, 0.5, 0.3537], ["C", 0.5, 0.8333, 0.3537], ["C", 0.5, 0.3333, 0.3537], ["C", 0.6667, 0.6667, 0.3537], ["C", 0.8333, 0.0, 0.3537], ["C", 0.6667, 0.1667, 0.3537], ["C", 0.8333, 0.5, 0.3537], ["C", 0.0, 0.8333, 0.3537], ["C", 0.0, 0.3333, 0.3537], ["H", 0.1667, 0.6667, 0.331], ["H", 0.3333, 0.0, 0.331], ["H", 0.1667, 0.1667, 0.331], ["H", 0.3333, 0.5, 0.331], ["H", 0.5, 0.8333, 0.331], ["H", 0.5, 0.3333, 0.331], ["H", 0.6667, 0.6667, 0.331], ["H", 0.8333, 0.0, 0.331], ["H", 0.6667, 0.1667, 0.331], ["H", 0.8333, 0.5, 0.331], ["H", 0.0, 0.8333, 0.331], ["H", 0.0, 0.3333, 0.331], ["Si", 0.9997, 0.5044, 0.9991], ["Si", 0.1661, 0.8414, 0.0001], ["Si", 0.9979, 0.0067, 0.0005], ["Si", 0.1645, 0.3402, 0.9985], ["Si", 0.3352, 0.6775, 0.0008], ["Si", 0.3328, 0.1727, 0.0007], ["Si", 0.5002, 0.5058, 0.0004], ["Si", 0.6681, 0.8401, 0.9998], ["Si", 0.5031, 0.0079, 0.0002], ["Si", 0.6642, 0.3374, 0.9984], ["Si", 0.8348, 0.6713, 0.0011], ["Si", 0.8335, 0.1739, 0.9987], ["C", 0.1655, 0.6725, 0.0128], ["C", 0.3334, 0.0055, 0.0134], ["C", 0.1667, 0.1735, 0.0132], ["C", 0.3334, 0.5069, 0.0128], ["C", 0.502, 0.84, 0.0137], ["C", 0.4994, 0.3382, 0.0133], ["C", 0.6679, 0.6714, 0.0134], ["C", 0.8322, 0.0064, 0.0132], ["C", 0.6677, 0.1736, 0.0129], ["C", 0.8331, 0.503, 0.0126], ["C", 0.9997, 0.8385, 0.0137], ["C", 0.9997, 0.3392, 0.013], ["Si", 0.1662, 0.6673, 0.0532], ["Si", 0.3332, 0.0008, 0.0533], ["Si", 0.1667, 0.1682, 0.0531], ["Si", 0.3331, 0.5009, 0.053], ["Si", 0.5006, 0.8345, 0.0534], ["Si", 0.5, 0.334, 0.0532], ["Si", 0.6669, 0.6674, 0.0534], ["Si", 0.833, 0.0013, 0.0531], ["Si", 0.6671, 0.1681, 0.0529], ["Si", 0.8332, 0.4999, 0.053], ["Si", 0.0001, 0.8342, 0.0535], ["Si", 0.9999, 0.3343, 0.0529], ["C", 0.1667, 0.5, 0.0665], ["C", 0.3333, 0.8333, 0.0665], ["C", 0.1667, 1.0, 0.0665], ["C", 0.3333, 0.3333, 0.0665], ["C", 0.5, 0.6667, 0.0665], ["C", 0.5, 0.1667, 0.0665], ["C", 0.6667, 0.5, 0.0665], ["C", 0.8333, 0.8333, 0.0665], ["C", 0.6667, 1.0, 0.0665], ["C", 0.8333, 0.3333, 0.0665], ["C", 0.0, 0.6667, 0.0665], ["C", 0.0, 0.1667, 0.0665], ["Si", 0.1667, 0.5, 0.1066], ["Si", 0.3333, 0.8333, 0.1066], ["Si", 0.1667, 1.0, 0.1066], ["Si", 0.3333, 0.3333, 0.1066], ["Si", 0.5, 0.6667, 0.1066], ["Si", 0.5, 0.1667, 0.1066], ["Si", 0.6667, 0.5, 0.1066], ["Si", 0.8333, 0.8333, 0.1066], ["Si", 0.6667, 1.0, 0.1066], ["Si", 0.8333, 0.3333, 0.1066], ["Si", 0.0, 0.6667, 0.1066], ["Si", 0.0, 0.1667, 0.1066], ["C", 0.1667, 0.6667, 0.12], ["C", 0.3333, 0.0, 0.12], ["C", 0.1667, 0.1667, 0.12], ["C", 0.3333, 0.5, 0.12], ["C", 0.5, 0.8333, 0.12], ["C", 0.5, 0.3333, 0.12], ["C", 0.6667, 0.6667, 0.12], ["C", 0.8333, 0.0, 0.12], ["C", 0.6667, 0.1667, 0.12], ["C", 0.8333, 0.5, 0.12], ["C", 0.0, 0.8333, 0.12], ["C", 0.0, 0.3333, 0.12], ["Si", 0.1667, 0.6667, 0.16], ["Si", 0.3333, 0.0, 0.16], ["Si", 0.1667, 0.1667, 0.16], ["Si", 0.3333, 0.5, 0.16], ["Si", 0.5, 0.8333, 0.16], ["Si", 0.5, 0.3333, 0.16], ["Si", 0.6667, 0.6667, 0.16], ["Si", 0.8333, 0.0, 0.16], ["Si", 0.6667, 0.1667, 0.16], ["Si", 0.8333, 0.5, 0.16], ["Si", 0.0, 0.8333, 0.16], ["Si", 0.0, 0.3333, 0.16], ["C", 1.0, 0.5, 0.1732], ["C", 0.1667, 0.8333, 0.1732], ["C", 0.0, 0.0, 0.1732], ["C", 0.1667, 0.3333, 0.1732], ["C", 0.3333, 0.6667, 0.1732], ["C", 0.3333, 0.1667, 0.1732], ["C", 0.5, 0.5, 0.1732], ["C", 0.6667, 0.8333, 0.1732], ["C", 0.5, 1.0, 0.1732], ["C", 0.6667, 0.3333, 0.1732], ["C", 0.8333, 0.6667, 0.1732], ["C", 0.8333, 0.1667, 0.1732], ["Si", 1.0, 0.5, 0.2133], ["Si", 0.1667, 0.8333, 0.2133], ["Si", 0.0, 0.0, 0.2133], ["Si", 0.1667, 0.3333, 0.2133], ["Si", 0.3333, 0.6667, 0.2133], ["Si", 0.3333, 0.1667, 0.2133], ["Si", 0.5, 0.5, 0.2133], ["Si", 0.6667, 0.8333, 0.2133], ["Si", 0.5, 1.0, 0.2133], ["Si", 0.6667, 0.3333, 0.2133], ["Si", 0.8333, 0.6667, 0.2133], ["Si", 0.8333, 0.1667, 0.2133], ["C", 0.1667, 0.6667, 0.2266], ["C", 0.3333, 0.0, 0.2266], ["C", 0.1667, 0.1667, 0.2266], ["C", 0.3333, 0.5, 0.2266], ["C", 0.5, 0.8333, 0.2266], ["C", 0.5, 0.3333, 0.2266], ["C", 0.6667, 0.6667, 0.2266], ["C", 0.8333, 0.0, 0.2266], ["C", 0.6667, 0.1667, 0.2266], ["C", 0.8333, 0.5, 0.2266], ["C", 0.0, 0.8333, 0.2266], ["C", 0.0, 0.3333, 0.2266], ["H", 0.1667, 0.6667, 0.2493], ["H", 0.3333, 0.0, 0.2493], ["H", 0.1667, 0.1667, 0.2493], ["H", 0.3333, 0.5, 0.2493], ["H", 0.5, 0.8333, 0.2493], ["H", 0.5, 0.3333, 0.2493], ["H", 0.6667, 0.6667, 0.2493], ["H", 0.8333, 0.0, 0.2493], ["H", 0.6667, 0.1667, 0.2493], ["H", 0.8333, 0.5, 0.2493], ["H", 0.0, 0.8333, 0.2493], ["H", 0.0, 0.3333, 0.2493], ["O", 0.663, 0.6667, 0.6574], ["O", 0.9837, 0.9002, 0.8142], ["O", 0.7249, 0.9003, 0.7622], ["N", 0.3278, 0.4667, 0.6582], ["Ga", 0.6807, 0.5126, 0.6391], ["N", 0.3263, 0.9429, 0.6721], ["Ga", 0.7787, 0.1787, 0.8025], ["O", 0.1865, 0.4869, 0.7547], ["N", 0.3355, 0.8817, 0.9085], ["O", 0.2303, 0.5967, 0.8634], ["N", 0.3896, 0.7218, 0.8023], ["Ga", 0.1536, 0.0243, 0.9473], ["O", 0.6907, 0.3461, 0.6148], ["O", 0.5061, 0.2931, 0.8339], ["O", 0.9963, 0.5103, 0.9634], ["O", 0.2242, 0.7675, 0.7531], ["O", 0.9114, 0.3254, 0.7785], ["O", 0.4738, 0.3514, 0.9086], ["Ga", 0.3469, 0.8499, 0.6392], ["Ga", 0.9215, 0.7081, 0.7962], ["O", 0.1755, 0.1458, 0.66], ["Ga", 0.6849, 0.9841, 0.6374], ["O", 0.596, 0.2216, 0.7072], ["O", 0.1445, 0.3094, 0.614], ["N", 0.8511, 0.034, 0.6638], ["N", 0.8864, 0.0626, 0.8699], ["O", 0.6494, 0.3402, 0.9642], ["N", 0.0485, 0.6448, 0.8069], ["O", 0.0672, 0.1615, 0.7671], ["Ga", 0.678, 0.3295, 0.8533], ["Ga", 0.0175, 0.137, 0.638], ["O", 0.2173, 0.2978, 0.8763], ["Ga", 0.4373, 0.0421, 0.7034], ["N", 0.9445, 0.8181, 0.7591], ["Ga", 0.6759, 0.6816, 0.9496], ["Ga", 0.9392, 0.2018, 0.69], ["O", 0.4827, 0.8404, 0.8655], ["Ga", 0.8442, 0.2087, 0.8722], ["O", 0.1518, 0.414, 0.8129], ["O", 0.68, 0.6613, 0.9113], ["Ga", 0.917, 0.9723, 0.7781], ["Ga", 0.4482, 0.0944, 0.772], ["O", 0.7282, 0.5693, 0.8089], ["O", 0.7162, 0.8085, 0.7079], ["Ga", 0.358, 0.3246, 0.8509], ["O", 0.5294, 0.8315, 0.6614], ["Ga", 0.3448, 0.7225, 0.8939], ["N", 0.8536, 0.5185, 0.6562], ["Ga", 0.1738, 0.4381, 0.8878], ["N", 0.9915, 0.3056, 0.9037], ["Ga", 0.3305, 0.5187, 0.9494], ["N", 0.5004, 0.5102, 0.963], ["Ga", 0.0216, 0.2992, 0.7488], ["O", 0.9937, 0.3303, 0.6578], ["Ga", 0.1725, 0.9672, 0.6608], ["O", 0.8276, 0.6636, 0.6125], ["Ga", 0.8565, 0.3642, 0.6367], ["Ga", 0.4141, 0.6762, 0.8418], ["O", 0.3322, 0.1743, 0.965], ["O", 0.422, 0.38, 0.7138], ["Ga", 0.6746, 0.6289, 0.842], ["N", 0.9829, 0.8101, 0.6723], ["Ga", 0.5915, 0.3829, 0.6983], ["O", 0.536, 0.9443, 0.7189], ["Ga", 0.4596, 0.4091, 0.7512], ["O", 0.5163, 0.991, 0.6171], ["Ga", 0.4944, 0.6511, 0.6399], ["Ga", 0.8182, 0.8368, 0.6729], ["O", 0.0002, 0.0092, 0.9665], ["O", 0.2647, 0.9564, 0.859], ["O", 0.8648, 0.0629, 0.8079], ["Ga", 0.1887, 0.9884, 0.8253], ["Ga", 0.001, 0.6741, 0.9457], ["O", 0.5005, 0.0063, 0.966], ["Ga", 0.306, 0.5349, 0.7865], ["O", 0.8345, 0.7734, 0.8601], ["O", 0.8369, 0.6726, 0.9653], ["N", 0.2691, 0.9641, 0.7918], ["N", 0.1663, 0.8327, 0.6206], ["Ga", 0.4955, 0.3364, 0.946], ["O", 0.5994, 0.5965, 0.7578], ["Ga", 0.2968, 0.4375, 0.6972], ["Ga", 0.4959, 0.5238, 0.896], ["Ga", 0.1712, 0.2573, 0.7993], ["O", 0.6578, 0.7986, 0.8239], ["O", 0.3373, 0.6907, 0.9653], ["O", 0.6609, 0.8312, 0.614], ["Ga", 0.3452, 0.8668, 0.9482], ["O", 0.3617, 0.6317, 0.7101], ["Ga", 0.5924, 0.8622, 0.793], ["Ga", 0.1588, 0.903, 0.7541], ["O", 0.3325, 0.0464, 0.737], ["Ga", 0.5487, 0.4067, 0.8005], ["O", 0.0171, 0.4903, 0.6136], ["O", 0.6694, 0.8319, 0.9654], ["Ga", 0.1781, 0.4758, 0.6365], ["N", 0.6047, 0.0531, 0.7807], ["O", 0.5405, 0.2971, 0.7693], ["O", 0.6282, 0.1632, 0.8754], ["Ga", 0.2377, 0.7672, 0.7941], ["O", 0.5333, 0.3632, 0.661], ["N", 0.1651, 0.8478, 0.9627], ["Ga", 0.3526, 0.3066, 0.6445], ["O", 0.822, 0.165, 0.6153], ["N", 0.3314, 0.6657, 0.6199], ["O", 0.9923, 0.9941, 0.6137], ["Ga", 0.2012, 0.6274, 0.7285], ["Ga", 0.9902, 0.3206, 0.9439], ["O", 0.5154, 0.5052, 0.6145], ["O", 0.8387, 0.1874, 0.9647], ["Ga", 0.4515, 0.9953, 0.8756], ["Ga", 0.8348, 0.663, 0.8907], ["O", 0.7176, 0.5013, 0.8683], ["Ga", 0.0499, 0.1286, 0.892], ["O", 0.0471, 0.5647, 0.7065], ["N", 0.1378, 0.0358, 0.9091], ["N", 0.1636, 0.3573, 0.9624], ["Ga", 0.1575, 0.8827, 0.8953], ["O", 0.8536, 0.1757, 0.7262], ["O", 0.2117, 0.1722, 0.8287], ["N", 0.004, 0.6956, 0.9068], ["O", 0.3442, 0.1882, 0.6152], ["N", 0.8302, 0.3075, 0.8356], ["Ga", 0.6865, 0.0413, 0.744], ["Ga", 0.9253, 0.6158, 0.6914], ["Ga", 0.7572, 0.7073, 0.7365], ["Ga", 0.9829, 0.7028, 0.637], ["N", 0.4761, 0.5379, 0.854], ["O", 0.7537, 0.5585, 0.7121], ["N", 0.35, 0.5649, 0.9109], ["Ga", 0.5366, 0.7937, 0.6999], ["Ga", 0.8445, 0.9375, 0.8403], ["O", 0.1118, 0.308, 0.7108], ["Ga", 0.9936, 0.4514, 0.8119], ["N", 0.3685, 0.3975, 0.7868]]}, "structure_after_r2scan": {"lattice_angstrom": [[9.228, 5.328, 0.0], [-9.228, 5.328, 0.0], [0.0, 0.0, 47.226]], "sites_fractional": [["Si", 0.005, 0.4978, 0.5789], ["Si", 0.1669, 0.833, 0.5833], ["Si", 0.9995, 0.9962, 0.5797], ["Si", 0.1628, 0.3238, 0.579], ["Si", 0.333, 0.6641, 0.5824], ["Si", 0.3367, 0.1684, 0.5812], ["Si", 0.5028, 0.4974, 0.5797], ["Si", 0.6668, 0.8302, 0.5795], ["Si", 0.503, 0.9967, 0.5818], ["Si", 0.6706, 0.3326, 0.58], ["Si", 0.8339, 0.6648, 0.5784], ["Si", 0.8303, 0.1633, 0.5798], ["C", 0.1694, 0.6676, 0.568], ["C", 0.3354, 0.9985, 0.5693], ["C", 0.1677, 0.1624, 0.5665], ["C", 0.3322, 0.4963, 0.5684], ["C", 0.4988, 0.8296, 0.5674], ["C", 0.5035, 0.3326, 0.5669], ["C", 0.6669, 0.6648, 0.5663], ["C", 0.8328, 0.9984, 0.5669], ["C", 0.6652, 0.1635, 0.5673], ["C", 0.8372, 0.4985, 0.5664], ["C", 0.0021, 0.8315, 0.5672], ["C", 0.9986, 0.3285, 0.5664], ["Si", 0.1676, 0.6677, 0.5275], ["Si", 0.3335, 0.9993, 0.5281], ["Si", 0.167, 0.1658, 0.5269], ["Si", 0.3331, 0.4997, 0.5275], ["Si", 0.499, 0.8325, 0.5274], ["Si", 0.5007, 0.333, 0.5271], ["Si", 0.6665, 0.6664, 0.5266], ["Si", 0.8331, 0.9999, 0.5269], ["Si", 0.6658, 0.1657, 0.5271], ["Si", 0.8341, 0.4997, 0.5267], ["Si", 0.0011, 0.8331, 0.5271], ["Si", 0.9993, 0.332, 0.5266], ["C", 0.1667, 0.5, 0.5138], ["C", 0.3333, 0.8333, 0.5138], ["C", 0.1667, 1.0, 0.5138], ["C", 0.3333, 0.3333, 0.5138], ["C", 0.5, 0.6667, 0.5138], ["C", 0.5, 0.1667, 0.5138], ["C", 0.6667, 0.5, 0.5138], ["C", 0.8333, 0.8333, 0.5138], ["C", 0.6667, 1.0, 0.5138], ["C", 0.8333, 0.3333, 0.5138], ["C", 0.0, 0.6667, 0.5138], ["C", 0.0, 0.1667, 0.5138], ["Si", 0.1667, 0.5, 0.4737], ["Si", 0.3333, 0.8333, 0.4737], ["Si", 0.1667, 1.0, 0.4737], ["Si", 0.3333, 0.3333, 0.4737], ["Si", 0.5, 0.6667, 0.4737], ["Si", 0.5, 0.1667, 0.4737], ["Si", 0.6667, 0.5, 0.4737], ["Si", 0.8333, 0.8333, 0.4737], ["Si", 0.6667, 1.0, 0.4737], ["Si", 0.8333, 0.3333, 0.4737], ["Si", 0.0, 0.6667, 0.4737], ["Si", 0.0, 0.1667, 0.4737], ["C", 0.1667, 0.6667, 0.4603], ["C", 0.3333, 0.0, 0.4603], ["C", 0.1667, 0.1667, 0.4603], ["C", 0.3333, 0.5, 0.4603], ["C", 0.5, 0.8333, 0.4603], ["C", 0.5, 0.3333, 0.4603], ["C", 0.6667, 0.6667, 0.4603], ["C", 0.8333, 0.0, 0.4603], ["C", 0.6667, 0.1667, 0.4603], ["C", 0.8333, 0.5, 0.4603], ["C", 0.0, 0.8333, 0.4603], ["C", 0.0, 0.3333, 0.4603], ["Si", 0.1667, 0.6667, 0.4203], ["Si", 0.3333, 0.0, 0.4203], ["Si", 0.1667, 0.1667, 0.4203], ["Si", 0.3333, 0.5, 0.4203], ["Si", 0.5, 0.8333, 0.4203], ["Si", 0.5, 0.3333, 0.4203], ["Si", 0.6667, 0.6667, 0.4203], ["Si", 0.8333, 0.0, 0.4203], ["Si", 0.6667, 0.1667, 0.4203], ["Si", 0.8333, 0.5, 0.4203], ["Si", 0.0, 0.8333, 0.4203], ["Si", 0.0, 0.3333, 0.4203], ["C", 1.0, 0.5, 0.4071], ["C", 0.1667, 0.8333, 0.4071], ["C", 0.0, 0.0, 0.4071], ["C", 0.1667, 0.3333, 0.4071], ["C", 0.3333, 0.6667, 0.4071], ["C", 0.3333, 0.1667, 0.4071], ["C", 0.5, 0.5, 0.4071], ["C", 0.6667, 0.8333, 0.4071], ["C", 0.5, 1.0, 0.4071], ["C", 0.6667, 0.3333, 0.4071], ["C", 0.8333, 0.6667, 0.4071], ["C", 0.8333, 0.1667, 0.4071], ["Si", 1.0, 0.5, 0.367], ["Si", 0.1667, 0.8333, 0.367], ["Si", 0.0, 0.0, 0.367], ["Si", 0.1667, 0.3333, 0.367], ["Si", 0.3333, 0.6667, 0.367], ["Si", 0.3333, 0.1667, 0.367], ["Si", 0.5, 0.5, 0.367], ["Si", 0.6667, 0.8333, 0.367], ["Si", 0.5, 1.0, 0.367], ["Si", 0.6667, 0.3333, 0.367], ["Si", 0.8333, 0.6667, 0.367], ["Si", 0.8333, 0.1667, 0.367], ["C", 0.1667, 0.6667, 0.3537], ["C", 0.3333, 0.0, 0.3537], ["C", 0.1667, 0.1667, 0.3537], ["C", 0.3333, 0.5, 0.3537], ["C", 0.5, 0.8333, 0.3537], ["C", 0.5, 0.3333, 0.3537], ["C", 0.6667, 0.6667, 0.3537], ["C", 0.8333, 0.0, 0.3537], ["C", 0.6667, 0.1667, 0.3537], ["C", 0.8333, 0.5, 0.3537], ["C", 0.0, 0.8333, 0.3537], ["C", 0.0, 0.3333, 0.3537], ["H", 0.1667, 0.6667, 0.331], ["H", 0.3333, 0.0, 0.331], ["H", 0.1667, 0.1667, 0.331], ["H", 0.3333, 0.5, 0.331], ["H", 0.5, 0.8333, 0.331], ["H", 0.5, 0.3333, 0.331], ["H", 0.6667, 0.6667, 0.331], ["H", 0.8333, 0.0, 0.331], ["H", 0.6667, 0.1667, 0.331], ["H", 0.8333, 0.5, 0.331], ["H", 0.0, 0.8333, 0.331], ["H", 0.0, 0.3333, 0.331], ["Si", 0.9981, 0.5004, 0.9993], ["Si", 0.1653, 0.8373, 0.0004], ["Si", 0.9971, 0.0033, 0.0003], ["Si", 0.1631, 0.336, 0.9987], ["Si", 0.3339, 0.6734, 0.0007], ["Si", 0.3313, 0.1687, 0.0009], ["Si", 0.499, 0.5018, 0.0004], ["Si", 0.6668, 0.836, 0.9995], ["Si", 0.5017, 0.0044, 0.0001], ["Si", 0.6631, 0.3339, 0.9986], ["Si", 0.8341, 0.6682, 0.0011], ["Si", 0.8318, 0.17, 0.9989], ["C", 0.1647, 0.6688, 0.0128], ["C", 0.3326, 0.0024, 0.0134], ["C", 0.1654, 0.17, 0.0132], ["C", 0.3324, 0.5036, 0.0127], ["C", 0.501, 0.8368, 0.0134], ["C", 0.4981, 0.3349, 0.0133], ["C", 0.6669, 0.668, 0.0132], ["C", 0.8311, 0.0028, 0.0129], ["C", 0.6663, 0.1702, 0.0128], ["C", 0.832, 0.5001, 0.0127], ["C", 0.9988, 0.8355, 0.0135], ["C", 0.9984, 0.3356, 0.013], ["Si", 0.166, 0.6667, 0.0532], ["Si", 0.3331, 0.0003, 0.0533], ["Si", 0.1663, 0.1675, 0.0531], ["Si", 0.333, 0.5004, 0.053], ["Si", 0.5006, 0.8341, 0.0533], ["Si", 0.4996, 0.3334, 0.0533], ["Si", 0.6668, 0.6669, 0.0533], ["Si", 0.8327, 0.0006, 0.053], ["Si", 0.6668, 0.1674, 0.0529], ["Si", 0.833, 0.4993, 0.053], ["Si", 0.9999, 0.8337, 0.0534], ["Si", 0.9996, 0.3336, 0.0529], ["C", 0.1667, 0.5, 0.0665], ["C", 0.3333, 0.8333, 0.0665], ["C", 0.1667, 1.0, 0.0665], ["C", 0.3333, 0.3333, 0.0665], ["C", 0.5, 0.6667, 0.0665], ["C", 0.5, 0.1667, 0.0665], ["C", 0.6667, 0.5, 0.0665], ["C", 0.8333, 0.8333, 0.0665], ["C", 0.6667, 1.0, 0.0665], ["C", 0.8333, 0.3333, 0.0665], ["C", 0.0, 0.6667, 0.0665], ["C", 0.0, 0.1667, 0.0665], ["Si", 0.1667, 0.5, 0.1066], ["Si", 0.3333, 0.8333, 0.1066], ["Si", 0.1667, 1.0, 0.1066], ["Si", 0.3333, 0.3333, 0.1066], ["Si", 0.5, 0.6667, 0.1066], ["Si", 0.5, 0.1667, 0.1066], ["Si", 0.6667, 0.5, 0.1066], ["Si", 0.8333, 0.8333, 0.1066], ["Si", 0.6667, 1.0, 0.1066], ["Si", 0.8333, 0.3333, 0.1066], ["Si", 0.0, 0.6667, 0.1066], ["Si", 0.0, 0.1667, 0.1066], ["C", 0.1667, 0.6667, 0.12], ["C", 0.3333, 0.0, 0.12], ["C", 0.1667, 0.1667, 0.12], ["C", 0.3333, 0.5, 0.12], ["C", 0.5, 0.8333, 0.12], ["C", 0.5, 0.3333, 0.12], ["C", 0.6667, 0.6667, 0.12], ["C", 0.8333, 0.0, 0.12], ["C", 0.6667, 0.1667, 0.12], ["C", 0.8333, 0.5, 0.12], ["C", 0.0, 0.8333, 0.12], ["C", 0.0, 0.3333, 0.12], ["Si", 0.1667, 0.6667, 0.16], ["Si", 0.3333, 0.0, 0.16], ["Si", 0.1667, 0.1667, 0.16], ["Si", 0.3333, 0.5, 0.16], ["Si", 0.5, 0.8333, 0.16], ["Si", 0.5, 0.3333, 0.16], ["Si", 0.6667, 0.6667, 0.16], ["Si", 0.8333, 0.0, 0.16], ["Si", 0.6667, 0.1667, 0.16], ["Si", 0.8333, 0.5, 0.16], ["Si", 0.0, 0.8333, 0.16], ["Si", 0.0, 0.3333, 0.16], ["C", 1.0, 0.5, 0.1732], ["C", 0.1667, 0.8333, 0.1732], ["C", 0.0, 0.0, 0.1732], ["C", 0.1667, 0.3333, 0.1732], ["C", 0.3333, 0.6667, 0.1732], ["C", 0.3333, 0.1667, 0.1732], ["C", 0.5, 0.5, 0.1732], ["C", 0.6667, 0.8333, 0.1732], ["C", 0.5, 1.0, 0.1732], ["C", 0.6667, 0.3333, 0.1732], ["C", 0.8333, 0.6667, 0.1732], ["C", 0.8333, 0.1667, 0.1732], ["Si", 1.0, 0.5, 0.2133], ["Si", 0.1667, 0.8333, 0.2133], ["Si", 0.0, 0.0, 0.2133], ["Si", 0.1667, 0.3333, 0.2133], ["Si", 0.3333, 0.6667, 0.2133], ["Si", 0.3333, 0.1667, 0.2133], ["Si", 0.5, 0.5, 0.2133], ["Si", 0.6667, 0.8333, 0.2133], ["Si", 0.5, 1.0, 0.2133], ["Si", 0.6667, 0.3333, 0.2133], ["Si", 0.8333, 0.6667, 0.2133], ["Si", 0.8333, 0.1667, 0.2133], ["C", 0.1667, 0.6667, 0.2266], ["C", 0.3333, 0.0, 0.2266], ["C", 0.1667, 0.1667, 0.2266], ["C", 0.3333, 0.5, 0.2266], ["C", 0.5, 0.8333, 0.2266], ["C", 0.5, 0.3333, 0.2266], ["C", 0.6667, 0.6667, 0.2266], ["C", 0.8333, 0.0, 0.2266], ["C", 0.6667, 0.1667, 0.2266], ["C", 0.8333, 0.5, 0.2266], ["C", 0.0, 0.8333, 0.2266], ["C", 0.0, 0.3333, 0.2266], ["H", 0.1667, 0.6667, 0.2493], ["H", 0.3333, 0.0, 0.2493], ["H", 0.1667, 0.1667, 0.2493], ["H", 0.3333, 0.5, 0.2493], ["H", 0.5, 0.8333, 0.2493], ["H", 0.5, 0.3333, 0.2493], ["H", 0.6667, 0.6667, 0.2493], ["H", 0.8333, 0.0, 0.2493], ["H", 0.6667, 0.1667, 0.2493], ["H", 0.8333, 0.5, 0.2493], ["H", 0.0, 0.8333, 0.2493], ["H", 0.0, 0.3333, 0.2493], ["O", 0.6628, 0.6581, 0.6576], ["O", 0.9855, 0.878, 0.8144], ["O", 0.7274, 0.8795, 0.7625], ["N", 0.329, 0.4591, 0.6586], ["Ga", 0.6807, 0.5038, 0.639], ["N", 0.3254, 0.9329, 0.6722], ["Ga", 0.7814, 0.1557, 0.8028], ["O", 0.1861, 0.4661, 0.7549], ["N", 0.3358, 0.8673, 0.9085], ["O", 0.2273, 0.5779, 0.863], ["N", 0.39, 0.6991, 0.8024], ["Ga", 0.1544, 0.0147, 0.9477], ["O", 0.6905, 0.3437, 0.6147], ["O", 0.5069, 0.2734, 0.8348], ["O", 0.9948, 0.5042, 0.9635], ["O", 0.2231, 0.7445, 0.7537], ["O", 0.9133, 0.3017, 0.7787], ["O", 0.4697, 0.3384, 0.9089], ["Ga", 0.347, 0.8426, 0.639], ["Ga", 0.9209, 0.6847, 0.7964], ["O", 0.1764, 0.1382, 0.6602], ["Ga", 0.6845, 0.9773, 0.6374], ["O", 0.5951, 0.2077, 0.7071], ["O", 0.1456, 0.306, 0.6142], ["N", 0.8512, 0.0251, 0.6637], ["N", 0.8849, 0.0415, 0.8702], ["O", 0.6488, 0.3364, 0.9643], ["N", 0.0483, 0.6219, 0.807], ["O", 0.0702, 0.1402, 0.7674], ["Ga", 0.6808, 0.3111, 0.8534], ["Ga", 0.0197, 0.1323, 0.6383], ["O", 0.2137, 0.2799, 0.8758], ["Ga", 0.4373, 0.0272, 0.7036], ["N", 0.9452, 0.7969, 0.7595], ["Ga", 0.6745, 0.674, 0.9494], ["Ga", 0.9387, 0.1902, 0.69], ["O", 0.48, 0.8213, 0.8651], ["Ga", 0.8427, 0.1878, 0.8724], ["O", 0.1531, 0.3927, 0.813], ["O", 0.6799, 0.6473, 0.9112], ["Ga", 0.92, 0.9512, 0.7786], ["Ga", 0.4494, 0.0715, 0.7722], ["O", 0.7276, 0.5462, 0.8092], ["O", 0.7176, 0.7954, 0.7082], ["Ga", 0.3587, 0.305, 0.8519], ["O", 0.531, 0.8233, 0.6618], ["Ga", 0.3393, 0.7057, 0.8934], ["N", 0.853, 0.5088, 0.6564], ["Ga", 0.1721, 0.4201, 0.8878], ["N", 0.9901, 0.2868, 0.9038], ["Ga", 0.3294, 0.5111, 0.9496], ["N", 0.4992, 0.504, 0.9628], ["Ga", 0.0238, 0.2767, 0.749], ["O", 0.994, 0.3216, 0.6581], ["Ga", 0.1726, 0.958, 0.66], ["O", 0.8284, 0.6589, 0.613], ["Ga", 0.8568, 0.3561, 0.6362], ["Ga", 0.4114, 0.6542, 0.842], ["O", 0.3304, 0.1689, 0.965], ["O", 0.4216, 0.3629, 0.7142], ["Ga", 0.6749, 0.6089, 0.8421], ["N", 0.9832, 0.8005, 0.6723], ["Ga", 0.5929, 0.3699, 0.698], ["O", 0.5364, 0.9289, 0.7194], ["Ga", 0.4622, 0.389, 0.7516], ["O", 0.5156, 0.9853, 0.6174], ["Ga", 0.4946, 0.6438, 0.6398], ["Ga", 0.8189, 0.8279, 0.6727], ["O", 0.0015, 0.0049, 0.9661], ["O", 0.2654, 0.9384, 0.859], ["O", 0.8712, 0.044, 0.8084], ["Ga", 0.1899, 0.9678, 0.8254], ["Ga", 0.0002, 0.6673, 0.9463], ["O", 0.4979, 0.0014, 0.9658], ["Ga", 0.3064, 0.5126, 0.7865], ["O", 0.8356, 0.7533, 0.86], ["O", 0.8366, 0.6683, 0.9651], ["N", 0.2701, 0.9411, 0.7921], ["N", 0.166, 0.8285, 0.6209], ["Ga", 0.4934, 0.3294, 0.9465], ["O", 0.6001, 0.5773, 0.7581], ["Ga", 0.2988, 0.4233, 0.6974], ["Ga", 0.4947, 0.5114, 0.8962], ["Ga", 0.1724, 0.2359, 0.7997], ["O", 0.6612, 0.7795, 0.8238], ["O", 0.3359, 0.6834, 0.965], ["O", 0.6617, 0.8263, 0.6142], ["Ga", 0.3447, 0.858, 0.9484], ["O", 0.3657, 0.6166, 0.7112], ["Ga", 0.5914, 0.8372, 0.7928], ["Ga", 0.1598, 0.8812, 0.7546], ["O", 0.3331, 0.0264, 0.7375], ["Ga", 0.5476, 0.383, 0.8011], ["O", 0.0178, 0.4881, 0.614], ["O", 0.6666, 0.8239, 0.965], ["Ga", 0.1797, 0.4699, 0.6369], ["N", 0.6057, 0.0297, 0.7813], ["O", 0.5402, 0.2742, 0.7699], ["O", 0.6305, 0.1444, 0.8755], ["Ga", 0.238, 0.7441, 0.7944], ["O", 0.533, 0.3543, 0.6611], ["N", 0.165, 0.841, 0.9627], ["Ga", 0.3536, 0.3004, 0.6442], ["O", 0.82, 0.1624, 0.6156], ["N", 0.3314, 0.6595, 0.6202], ["O", 0.9935, 0.9908, 0.6138], ["Ga", 0.2011, 0.6069, 0.7286], ["Ga", 0.9884, 0.3087, 0.9441], ["O", 0.5138, 0.4993, 0.6147], ["O", 0.8357, 0.1807, 0.9647], ["Ga", 0.4531, 0.978, 0.8759], ["Ga", 0.8345, 0.644, 0.8909], ["O", 0.7191, 0.482, 0.8686], ["Ga", 0.0487, 0.1122, 0.8926], ["O", 0.0539, 0.5593, 0.7054], ["N", 0.1385, 0.0212, 0.9093], ["N", 0.1624, 0.3515, 0.9624], ["Ga", 0.1583, 0.8687, 0.8954], ["O", 0.8548, 0.1552, 0.7267], ["O", 0.2153, 0.1523, 0.8288], ["N", 0.0053, 0.6817, 0.907], ["O", 0.3434, 0.1824, 0.6151], ["N", 0.8308, 0.286, 0.8356], ["Ga", 0.6882, 0.0204, 0.7444], ["Ga", 0.9267, 0.6065, 0.6913], ["Ga", 0.7563, 0.6915, 0.7367], ["Ga", 0.9829, 0.6933, 0.6369], ["N", 0.4763, 0.5187, 0.8541], ["O", 0.7549, 0.544, 0.7124], ["N", 0.3464, 0.5503, 0.9106], ["Ga", 0.5375, 0.7797, 0.6999], ["Ga", 0.8466, 0.9172, 0.8407], ["O", 0.1121, 0.2944, 0.7106], ["Ga", 0.9945, 0.4286, 0.8119], ["N", 0.3698, 0.376, 0.7872]]}, "definitions": "The barrier for holes is the channel's valence edge less the insulator's, and that for electrons is the insulator's conduction edge less the channel's. By our own rule, the glass's valence edge passes over one filled level for every 20 anions, which in oxides usually puts it 0.2 to 0.7 eV under the highest, and with nitrogen can put it further. Its conduction edge passes over up to as many empty levels that are spread over fewer than ten atoms.", "run_times": ["r²SCAN and HSE06 on the channel's crystal (8 atoms): 8 s on 16 vCPUs (Intel Xeon).", "melt, quench and vibrations of the glass with PET-MAD, 6 runs (129 atoms): 2,944 to 3,300 s each on 4 vCPUs (AMD EPYC).", "r²SCAN relaxation of the glass in the DFT code, 6 runs (129 atoms): 248 to 1,184 s each on 16 vCPUs (Intel Xeon).", "levels of the glass in the DFT code, once with HSE06 and twice with dielectric-dependent PBE0, 6 runs (129 atoms): 490 to 1,210 s each on 16 vCPUs (AMD EPYC, Intel Xeon).", "melt and quench of the insulator on the channel with PET-MAD, 10 runs (303 atoms): 1,044 to 2,147 s each on 16 vCPUs (AMD EPYC).", "r²SCAN relaxation of the stack in the DFT code, 10 runs (399 atoms): 216 to 595 s each on 16 vCPUs (Intel Xeon)."]}